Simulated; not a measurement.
{"formula": "C6H10CdN4O8S2", "space_group": "P2_1/c", "property": "spin–orbit splittings at the band edges", "method": {"name": "r²SCAN with spin–orbit coupling", "program": "dft", "known_error": "In our tests on 11 semiconductors with no atom heavier than tellurium, r²SCAN's split-off energies were typically 5% under the measured ones (in Carrier and Wei, arXiv:cond-mat/0403409), while its gaps are usually too narrow, and its spin splittings have had only one test against measurement (Sakano et al., arXiv:1205.3005)."}, "notes": ["The bands, and so the gap, were made self-consistent with spin–orbit coupling, with no atom moved.", "The crystal has an inversion, which with time reversal keeps every level twofold, so no band's spins are split.", "Coordinates of k are in the reciprocal axes of the conventional cell.", "The remaining notes are on the crystal's structure and ground state.", "The gap in r²SCAN+rVV10 is typically 20 to 30% too narrow, by our tests."], "values": {"r²SCAN_gap_without_the_coupling_eV": 4.98, "r²SCAN_gap_with_the_coupling_eV": 4.98, "valence_top_at": "near k = (0, 0.33, 0)", "conduction_bottom_at": "zone-boundary point k = (0.5, 0, 0)", "valence_spin_splitting_meV": 0, "valence_spin_splitting_coefficient_α_eV_Å": 0, "conduction_spin_splitting_meV": 0, "conduction_spin_splitting_coefficient_α_eV_Å": 0}, "structure": {"cell": {"a": 8.684, "b": 10.02, "c": 7.388, "beta": 99.04}, "sites": [["Cd", "2a", 0, 0, 0], ["C", "4e", 0.1189, 0.1943, 0.5798], ["C", "4e", 0.2526, 0.1151, 0.621], ["C", "4e", 0.3773, 0.2005, 0.613], ["O", "4e", 0.1042, 0.5733, 0.2475], ["O", "4e", 0.2142, 0.605, 0.6671], ["O", "4e", 0.2793, 0.6374, 0.0399], ["O", "4e", 0.3866, 0.5601, 0.3458], ["N", "4e", 0.1589, 0.1811, 0.0475], ["N", "4e", 0.3159, 0.1795, 0.0689], ["H", "4e", -0.0018, 0.1672, 0.5733], ["H", "4e", 0.2283, 0.6153, 0.8002], ["H", "4e", 0.244, 0.6894, 0.6165], ["H", "4e", 0.374, 0.0929, 0.0537], ["H", "4e", 0.5015, 0.1842, 0.6354], ["S", "4e", 0.2585, 0.5499, 0.1947]], "relaxed_in": "r²SCAN+rVV10", "starting_structure": "a measured one from the Crystallography Open Database"}, "ground_state": {"method": "r²SCAN+rVV10", "program": "dft", "energy_above_hull_meV_per_atom": 211, "magnetic_order": "none"}, "notes_on_the_results": {"notes": ["Without the coupling, neither edge is a threefold level that lies clear of the other bands, so no split-off energy is given."]}, "run_times": {"this_property": ["r²SCAN single point, 2 runs (62 atoms): 10 s (16 k-points) and 14 s (60 k-points) on 16 vCPUs.", "r²SCAN single point with band energies, 3 runs (62 atoms, 16 k-points): from 15 s (bands at 20 k-points) to 39 s (bands at 69 k-points) on 16 vCPUs (AMD EPYC), summing to 71 s.", "r²SCAN+SOC single point with band energies (62 atoms, 16 k-points, with a search for the band edges over many further k-points): 32 s on 16 vCPUs (AMD EPYC).", "Together these used 34 vCPU-minutes."]}}